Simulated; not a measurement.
{"material": "amorphous Si₅₀Al₄₀Ge₁₀ oxide", "nominal_atomic_percent": {"Al": 14.29, "Ge": 3.57, "O": 64.29, "Si": 17.86}, "how_its_cells_were_made": "The learned potential PET-MAD-S 1.6 cooled 6 melts of about 98 atoms (starting temperature 4000 to 4300 K) at 88 to 96 K/ps, with its pressure corrected to DFT's, to 45% of their starting temperature, and then to 300 K in a few ps. VASP, in r²SCAN+rVV10 without spin, then relaxed each glass's atoms and volume at 0 K. Springs kept the hot anions from pairing. So fast a quench leaves more disorder than a real glass has, and the composition may really crystallise or unmix.", "cell": "Number 2 of 6. One cell's values scatter about the glass's.", "atoms_in_the_cell": {"Al": 14, "Ge": 3, "O": 63, "Si": 18}, "structure": {"method": "A learned potential's quench, last relaxed in r²SCAN+rVV10 by our DFT code.", "cubic_cell_side_angstrom": 10.859, "positions_angstrom": {"Al": [[8.04, 1.05, 3.54], [8.3, 6.96, 1.3], [5.88, 5.86, 0.97], [4.76, 8.3, 2.17], [7.0, 2.95, 7.56], [6.83, 9.03, 0.28], [9.81, 3.56, 8.76], [6.55, 0.19, 8.98], [7.47, 9.04, 3.51], [8.95, 5.23, 6.52], [7.66, 6.27, 4.35], [5.9, 6.18, 6.99], [0.45, 7.59, 1.88], [3.34, 7.43, 7.97]], "Ge": [[0.07, 1.0, 5.13], [4.28, 0.22, 10.46], [4.87, 7.09, 4.32]], "O": [[0.75, 8.42, 7.75], [6.89, 10.41, 7.09], [6.83, 7.2, 0.3], [5.9, 4.37, 7.94], [4.59, 6.17, 5.73], [9.72, 1.94, 9.31], [8.45, 10.56, 2.5], [1.86, 7.87, 0.95], [5.21, 4.93, 10.58], [10.09, 0.25, 0.47], [1.17, 1.93, 10.54], [8.66, 3.72, 7.39], [3.9, 8.39, 3.69], [6.85, 1.83, 8.85], [6.5, 7.75, 7.55], [5.08, 6.53, 2.46], [10.82, 10.31, 6.25], [0.58, 4.46, 0.5], [0.92, 5.08, 5.32], [9.99, 6.55, 0.99], [9.01, 8.71, 7.22], [4.59, 10.81, 8.65], [7.44, 9.48, 9.25], [10.67, 9.15, 2.21], [6.62, 2.04, 6.11], [0.38, 6.62, 9.72], [2.66, 3.81, 6.68], [0.66, 6.49, 3.18], [9.4, 5.63, 4.79], [2.28, 10.72, 7.31], [2.83, 10.3, 0.11], [6.5, 7.76, 4.56], [0.34, 10.7, 9.01], [8.77, 9.28, 4.72], [0.65, 3.99, 8.44], [9.35, 1.28, 4.65], [6.3, 9.13, 2.1], [4.6, 6.31, 8.36], [0.93, 2.37, 2.19], [1.42, 0.63, 4.07], [0.54, 2.46, 5.97], [1.97, 6.17, 7.75], [7.41, 5.85, 6.15], [3.87, 8.71, 6.94], [8.25, 7.34, 2.99], [4.39, 8.33, 0.49], [6.76, 0.07, 4.38], [7.7, 2.53, 2.73], [6.81, 4.79, 3.92], [2.89, 3.62, 1.04], [10.84, 7.73, 5.36], [4.44, 1.88, 0.02], [9.29, 4.79, 9.9], [5.36, 3.49, 2.06], [5.95, 10.59, 10.72], [2.75, 8.27, 9.33], [4.63, 0.23, 6.05], [2.39, 3.11, 4.19], [3.29, 4.19, 9.08], [8.6, 8.84, 0.67], [7.4, 5.04, 1.48], [3.49, 1.54, 2.47], [10.12, 6.16, 7.4]], "Si": [[4.14, 2.66, 1.42], [1.6, 3.63, 5.48], [3.85, 10.28, 7.2], [1.37, 3.11, 0.8], [9.8, 8.9, 5.8], [7.48, 8.94, 7.71], [6.9, 3.9, 2.6], [6.23, 0.52, 5.84], [10.75, 1.01, 10.07], [9.53, 9.94, 1.45], [2.08, 1.86, 3.22], [10.47, 5.53, 10.66], [0.46, 6.86, 8.14], [4.78, 4.84, 9.07], [0.05, 6.26, 4.6], [0.89, 10.02, 7.69], [2.1, 4.46, 8.04], [2.87, 8.61, 0.01]]}}, "density": {"method": "The volume that VASP's r²SCAN+rVV10 gave after the learned potential's quench.", "known_error": "It was 4% from the measured density (root mean square) in 45 oxide glasses and dense films.", "g_per_cm3": 2.73}, "thermal_conductivity": {"method": "Calculated by the harmonic theory of Allen and Feldman, in r²SCAN+rVV10 without spin, by our plane-wave PAW DFT code. That relaxed the cell's atoms again at its volume, to 0.003 eV/Å, and found its force constants by perturbation theory, at 500 eV and Γ. They were interpolated to 4×4×4 wavevectors, with the long-ranged forces of the Born charges. A mode's diffusivity sums its couplings to the others by the heat flux, and we gave that sum's delta function a Gaussian's standard deviation of 1.5 meV, which is four spacings of the lower half of the modes. The modes have Bose–Einstein statistics, and the structure is frozen at every temperature. Anharmonicity, the long free paths of sound waves, any electrons' heat and a film's interfaces are left out.", "known_error": "It usually reads low, and it failed its check on films. For about 55 bulk oxide glasses at room temperature, it gave a median 0.8 of the measured value, and 0.65 to 1.1 for eight in ten. About a quarter of those were measured as diffusivities, which we multiplied by our own heat capacities. For 19 oxide and nitride films the median was 0.8 too, but that range was 0.5 to 1.6, and it predicted the changes between one laboratory's films no better than assuming none. In–Zn and In–Ga–Zn oxides read 0.45 to 0.75, and no oxide of Hf or Zr could be checked. Other temperatures are nearly unchecked, and the cold values can be much lower still, as Si₃N₄'s was at 100 K.", "at_300_k_w_per_m_k": 0.925, "along_x_y_and_z_at_300_k_w_per_m_k": [0.89, 0.942, 0.941], "by_temperature_w_per_m_k": {"100 K": 0.426, "150 K": 0.616, "200 K": 0.752, "250 K": 0.851, "300 K": 0.925, "400 K": 1.02, "500 K": 1.08, "600 K": 1.12}}, "dielectric_response": {"method": "Perturbation theory in r²SCAN+rVV10 by our DFT code, on a shifted 2×2×2 mesh, with the ions' part from the harmonic modes at Γ. One soft mode can dominate that part in a cell.", "known_error": "These weren't themselves checked against measurements. In 356 oxide cells both constants were a median 2% above those of a method in VASP, whose static constant erred by about 25% against measured oxides. That one was 1.6 to 1.8 times too high for five of nine films with much La or Zr, and only 0.4 to 0.6 of the four highest measured constants, those of Nb₂O₅, SrTa₂O₆, LaLuO₃ and a bismuth borate.", "electronic_dielectric_constant": 2.45, "static_dielectric_constant": 5.63, "mean_born_charges_e": {"Al": 2.72, "Ge": 3.06, "O": -1.67, "Si": 3.23}}, "run_times": ["r²SCAN+rVV10 relaxation, perturbation theory with a field and Allen–Feldman sums in our DFT code (98 atoms): 354 s on 16 vCPUs (AMD EPYC)."]}